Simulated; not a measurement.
{"formula": "ZnGe2F6", "space_group": "C2/c", "property": "Seebeck coefficient against doping and temperature", "of": {"carriers": "holes"}, "method": {"name": "Boltzmann equation at a constant relaxation time, on HSE06's bands with spin–orbit coupling, as our own script fitted them to its levels and r²SCAN's", "program": "The DFT code and BoltzTraP2 26.3.1", "known_error": "In our only tests with gaps over 1 eV in r²SCAN, on three oxides and TiCoSb, whose gaps reach 2.2 eV, it fell short of all 14 measured coefficients, typically by a third."}, "notes": ["BoltzTraP2 interpolated the bands from 342 k-points that symmetry leaves distinct, and misses further points near the edges by about 2 meV.", "Each mass is that of one parabolic band with as many holes and the same conductivity or Seebeck coefficient.", "The values without an axis are for grains of all orientations side by side. In so low a symmetry the axes are the conductivity's principal ones, which are found anew at each doping and temperature.", "While one sign of carrier conducts, the coefficient depends on how the relaxation time changes with energy, and not on its length. The second set of values has scattering in proportion to the density of states, which in doped crystals missed measurements by more, nearly always falling short, and sometimes had the wrong sign.", "The highest power factor is sought among the dopings of 10¹⁷ to 10²¹ per cm³ that give the coefficient the carriers' own sign, and leave the Fermi level within 0.5 eV of the gap.", "Doping only moves the Fermi level in the static crystal's bands, which is crude at 10²¹ per cm³. Phonon drag and polarons are left out, and whether the crystal can be so doped or so heated isn't calculated.", "The remaining notes are on the crystal's structure and ground state.", "The gap of a halide in r²SCAN+rVV10 is typically 25 to 35% too narrow, by our tests."], "caution": "The crystal's structure or ground state is in some doubt; see the notes after the results.", "values": {"net_doping_per_cm3": [1e+18, 1e+19, 1e+20, 1e+21], "seebeck_coefficient_microvolt_per_K": {"300 K": [582, 385, 196, 52], "600 K": [667, 469, 274, 98], "900 K": [715, 517, 320, 136]}, "seebeck_coefficient_with_scattering_by_density_of_states_microvolt_per_K": {"300 K": [527, 330, 148, 17], "600 K": [613, 415, 221, 55], "900 K": [663, 465, 269, 90]}, "seebeck_coefficient_by_axis_microvolt_per_K": {"best conducting": {"300 K": [583, 386, 197, 62], "600 K": [675, 477, 282, 112], "900 K": [726, 528, 332, 148]}, "second": {"300 K": [582, 385, 195, 33], "600 K": [654, 456, 258, 66], "900 K": [693, 495, 297, 108]}, "third": {"300 K": [580, 382, 193, 41], "600 K": [658, 460, 263, 78], "900 K": [701, 502, 305, 117]}}, "conductivity_over_relaxation_time_1e18_per_ohm_m_s": {"300 K": [0.017, 0.17, 1.6, 13], "600 K": [0.014, 0.14, 1.4, 11], "900 K": [0.012, 0.12, 1.2, 9.8]}, "conductivity_over_relaxation_time_by_axis_1e18_per_ohm_m_s": {"best conducting": {"300 K": [0.03, 0.3, 2.9, 24], "600 K": [0.027, 0.26, 2.6, 22], "900 K": [0.023, 0.23, 2.3, 20]}, "second": {"300 K": [0.015, 0.15, 1.5, 11], "600 K": [0.012, 0.12, 1.2, 8.3], "900 K": [0.0094, 0.094, 0.91, 6.7]}, "third": {"300 K": [0.0051, 0.051, 0.49, 3.6], "600 K": [0.0042, 0.041, 0.4, 2.9], "900 K": [0.0033, 0.033, 0.32, 2.4]}}, "fermi_level_below_the_valence_band_top_eV": {"300 K": [-0.11, -0.05, 0.02, 0.16], "600 K": [-0.28, -0.16, -0.04, 0.14], "900 K": [-0.47, -0.29, -0.11, 0.11]}, "conductivity_mass_in_electron_masses": {"300 K": [1.7, 1.7, 1.7, 2.2], "600 K": [2.0, 2.0, 2.0, 2.5], "900 K": [2.4, 2.4, 2.4, 2.9]}, "seebeck_mass_in_electron_masses": {"300 K": [2.0, 2.0, 2.0, 1.8], "600 K": [1.9, 1.9, 1.9, 1.8], "900 K": [1.9, 1.9, 1.9, 1.8]}, "highest_power_factor_over_relaxation_time_1e10_W_per_m_K2_s": {"300 K": 6.8, "600 K": 14, "900 K": 19}, "doping_at_that_power_factor_per_cm3": {"300 K": 2e+20, "600 K": 4e+20, "900 K": 6e+20}, "seebeck_coefficient_at_that_power_factor_microvolt_per_K": {"300 K": 141, "600 K": 169, "900 K": 173}, "gap_of_these_bands_eV": 5.49}, "structure": {"cell": {"a": 10.577, "b": 12.151, "c": 5.927, "beta": 126.97}, "sites": [["Zn", "4e", 0, 0.054, 0.25], ["Ge", "8f", 0.1818, 0.3806, 0.1847], ["F", "8f", 0.1039, 0.0698, 0.6863], ["F", "8f", 0.1856, 0.1489, 0.4117], ["F", "8f", 0.1494, 0.5157, 0.2664]], "relaxed_in": "r²SCAN+rVV10", "starting_structure": "a calculated one from the Alexandria database"}, "ground_state": {"method": "r²SCAN+rVV10", "program": "dft", "energy_above_hull_meV_per_atom": 120, "magnetic_order": "none"}, "notes_on_the_results": {"notes": ["The bands are r²SCAN's, corrected by a fit to HSE06's own levels at 36 k-points. Near the edges the fit misses a point that is left out of it by about 2 meV, on average.", "The bands have a gap of 5.49 eV, against a gap of 4.66 eV in r²SCAN with spin–orbit coupling.", "Within 0.3 eV of their top, the valence bands have maxima at the zone-boundary point k = (0, 1, 0) (one valley). Here k is in the reciprocal axes of the conventional cell. Valleys with a barrier of under 15 meV between them count as one.", "The remaining notes are on the crystal's structure and ground state.", "The crystal's relaxation moved far from the starting structure."]}, "run_times": {"this_property": ["r²SCAN single point (18 atoms, 36 k-points): 10 s on 4 vCPUs (AMD EPYC).", "r²SCAN single point (18 atoms, 135 k-points): 11 s on 16 vCPUs (AMD EPYC).", "r²SCAN single point with band energies, 3 runs (18 atoms, 36 k-points): from 7 s (bands at 36 k-points) to 13 s (bands at 89 k-points) on 16 vCPUs (AMD EPYC), summing to 28 s.", "r²SCAN+SOC single point with band energies, 8 runs (18 atoms, 36 k-points): from 13 s (bands at 4 k-points) to 77 s (bands at 81 k-points) on 16 vCPUs, summing to 5.1 min.", "Gaussian-process model of a hybrid's correction to the bands, 3 runs: 2 to 3 s each on 4 vCPUs, summing to 7 s.", "HSE06+SOC single point with band energies, 2 runs (18 atoms, 12 k-points, light settings): 2.0 min (bands at 12 k-points) and 3.7 min (bands at 18 k-points) on 16 vCPUs (Intel Xeon).", "BoltzTraP2, band interpolation and Boltzmann transport (18 atoms, 8 bands, 342 irreducible k-points): 6 s on 4 vCPUs (AMD EPYC).", "BoltzTraP2, band interpolation and search for valleys (18 atoms, 8 bands, 342 irreducible k-points): 4 s on 4 vCPUs (AMD EPYC).", "Together these used 3.1 vCPU-hours."]}}